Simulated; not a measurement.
{"formula": "Fe3Ga2", "space_group": "R-3m", "property": "band gap", "method": {"name": "HSE06, without phonons or spin–orbit coupling", "program": "dft", "known_error": "In our tests HSE06 closed several narrow gaps, of up to 0.3 eV, and an optical one of 0.75 eV. A zero can also be false where the real crystal has a lower symmetry."}, "notes": ["The remaining notes are on the crystal's structure and ground state.", "r²SCAN puts the magnetic metals Cr, Fe and Co too low in energy beside many of their compounds, so one that has been made can seem unstable, most of all where that element is among its competing phases.", "r²SCAN can give a metal moments that are too large, or that the real one lacks, and can choose the wrong order."], "values": {"band_gap_eV": 0.0}, "structure": {"cell": {"a": 5.002, "c": 18.969}, "sites": [["Fe", "18h", 0.1651, 0.8349, 0.4435], ["Ga", "6c", 0, 0, 0.1039], ["Ga", "6c", 0, 0, 0.3317]], "relaxed_in": "r²SCAN", "starting_structure": "a calculated one, made by putting other elements into a structure from the Materials Project or the Crystallography Open Database and relaxing it with the learned potential PET-OMat"}, "ground_state": {"method": "r²SCAN", "program": "dft", "energy_above_hull_meV_per_atom": 64, "band_gap_eV": 0.0, "magnetic_order": "ferromagnetic"}, "notes_on_the_results": {"notes": ["Neither spin has a gap at the Fermi level in HSE06.", "The remaining notes are on the crystal's structure and ground state.", "Another structure of this formula, one from Alexandria in space group R-3m too but with its atoms arranged differently, lies 15 meV per atom below the crystal."]}, "run_times": {"this_property": ["HSE06 single point with band energies (10 atoms, 128 k-points, bands at 9 k-points, spin-polarised): 5.9 min on 16 vCPUs (AMD EPYC).", "HSE06 single point (10 atoms, 128 k-points, spin-polarised): 99 s on 16 vCPUs (AMD EPYC).", "Together these used 2.0 vCPU-hours."]}}